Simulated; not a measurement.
{"formula": "La2NiRh4Sb3", "space_group": "P-4m2", "property": "magnetic ground state among collinear orders", "method": {"name": "r²SCAN", "program": "dft", "known_error": "On metals of V to Ni other than oxides and halides in our tests, it told rightly whether a magnet has a net moment or is an antiferromagnet in 82 of 96, made strong magnets' net moments 14% too large on average, and gave moments to 13 of 22 that have no magnetic order. Its competing phases and elements may have used any of our builds. Put on one zero, their energies agreed within 0.13 meV per atom in nine of ten, but about one magnetic run in fifty ended in another state."}, "notes": ["The moments are spins alone, and a site's is that within a sphere whose radius is about 0.4 of its atom's shortest bond.", "A label such as Rh1 counts that element's sites, in the structure's order.", "The values with spin–orbit coupling rest on a further run, with no atom moved and the spins started along c. All the others leave it out.", "Moments that are too large can reverse the polarisation's sign, as they do in iron.", "In our tests r²SCAN made most magnetic metals' net moments too large, a few by over half. A weak moment can be several times too large, and even a large one may not be real."], "caution": "Some of these results are doubtful; see the notes after them.", "structure": {"cell": {"a": 4.398, "c": 10.65}, "sites": [["La", "2g", 0, 0.5, 0.2376], ["Ni", "1a", 0, 0, 0], ["Rh", "1c", 0.5, 0.5, 0.5], ["Rh", "1d", 0, 0, 0.5], ["Rh", "2g", 0, 0.5, 0.8775], ["Sb", "1b", 0.5, 0.5, 0], ["Sb", "2g", 0, 0.5, 0.6364]], "relaxed_in": "r²SCAN", "starting_structure": "a calculated one from the Alexandria database"}, "values": {"magnetic_order": "ferromagnetic", "kind_of_order_is_decided_in_this_method": false, "net_moment_μB_per_formula_unit": 0.81, "magnetisation_T": 0.046, "site_moments_μB": {"Ni": 0.75, "Rh1": -0.07, "Rh2": -0.09, "Rh3": 0.17}, "spin_polarisation_at_fermi_level_percent": -38, "with_spin_orbit": {"sizes_of_spin_moments_μB": {"Ni": 0.77, "Rh": 0.15}, "net_spin_moment_μB_per_formula_unit": 0.78}, "without_it_on_the_same_k_points": {"sizes_of_spin_moments_μB": {"Ni": 0.77, "Rh": 0.16}, "net_spin_moment_μB_per_formula_unit": 0.77}, "list_of_orders": [{"order": "parallel spins", "energy_meV_per_magnetic_atom": 0}, {"order": "spins opposed in none of the Ni–Ni pairs at 4.40 Å and all at 10.65 Å", "energy_meV_per_magnetic_atom": 0.3}, {"order": "spins opposed in 1/4 of the Ni–Ni pairs at 4.40 Å and none at 10.65 Å", "energy_meV_per_magnetic_atom": 15.9}, {"order": "spins opposed in half of the Ni–Ni pairs at 4.40 Å and all at 10.65 Å", "energy_meV_per_magnetic_atom": 21}, {"order": "spins opposed in all of the Ni–Ni pairs at 4.40 Å and none at 10.65 Å (0.3 μB on Ni)", "energy_meV_per_magnetic_atom": 55}]}, "ground_state": {"method": "r²SCAN", "program": "dft", "energy_above_hull_meV_per_atom": 12}, "notes_on_the_results": {"notes": ["By their coarse meshes of k-points, the list's energies can be several meV off.", "The polarisation is averaged over about 0.1 eV, and is negative since it favours the minority spin.", "The magnetic order is undecided, since the lowest states are too close to rank with confidence. One of them has opposed spins and no net moment, and the values are for another.", "This is the lowest state found from eight collinear starts. The list's distances and energies, per Ni, are from rougher runs with fewer k-points, on the structure relaxed from parallel spins. With the full k-points, and relaxed only where that promised a gain, the best other state lies 1.2 meV per Ni higher. The list leaves out further states, from +25 up."]}}